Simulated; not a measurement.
{"formula": "RbKCdI4", "space_group": "P2_1/m", "property": "electric field gradients and quadrupole couplings", "method": {"name": "r²SCAN+rVV10", "program": "dft", "known_error": "In our tests on 74 crystals, 83 quadrupole couplings of various elements lay typically 10% from the measured ones, and within 25% four times in five, though small ones can be far off."}, "notes": ["The gradients are for atoms at rest. Vzz is the tensor's principal value of largest size. A coupling is the size of eQVzz/h, for the isotope's tabulated quadrupole moment Q (Stone, IAEA, INDC(NDS)-0833, 2021). A site's number counts its element's sites in the structure's order.", "Spin–orbit coupling is left out, which can move the gradients at and beside I. In our tests it moved some heavy elements' by next to nothing, and Bi's in Bi₂Se₃ by over half.", "The remaining notes are on the crystal's structure and ground state.", "The gap of a halide in r²SCAN+rVV10 is typically 25 to 35% too narrow, by our tests.", "With spin–orbit coupling a gap in r²SCAN+rVV10 is usually too narrow, so it needn't be nearer the real one than the gap without."], "caution": "Some of these results are doubtful; see the notes after them.", "values": {"sites": {"Rb": {"Vzz_1e21_V_per_m2": -1.41, "asymmetry": 0.02, "isotope": "87Rb", "quadrupole_coupling_size_MHz": 4.54, "highest_NQR_line_MHz": 2.27}, "K": {"Vzz_1e21_V_per_m2": 0.71, "asymmetry": 0.9, "isotope": "39K", "quadrupole_coupling_size_MHz": 1.03, "highest_NQR_line_MHz": 0.58}, "Cd": {"Vzz_1e21_V_per_m2": 2.05, "asymmetry": 0.21}, "I1": {"Vzz_1e21_V_per_m2": 35.3, "asymmetry": 0.0, "Vzz_axis": "towards a neighbouring Cd", "isotope": "127I", "quadrupole_coupling_size_MHz": 587, "highest_NQR_line_MHz": 176}, "I2": {"Vzz_1e21_V_per_m2": 34.6, "asymmetry": 0.02, "Vzz_axis": "towards a neighbouring Cd", "isotope": "127I", "quadrupole_coupling_size_MHz": 576, "highest_NQR_line_MHz": 173}, "I3": {"Vzz_1e21_V_per_m2": 26.7, "asymmetry": 0.04, "Vzz_axis": "towards a neighbouring Cd", "isotope": "127I", "quadrupole_coupling_size_MHz": 444, "highest_NQR_line_MHz": 133}}}, "structure": {"cell": {"a": 8.012, "b": 8.165, "c": 9.72, "beta": 107.47}, "sites": [["Rb", "2e", 0.2369, 0.25, 0.0565], ["K", "2e", 0.2332, 0.25, 0.5603], ["Cd", "2e", 0.7731, 0.25, 0.6871], ["I", "2e", 0.5709, 0.25, 0.3999], ["I", "2e", 0.5866, 0.25, 0.8867], ["I", "4f", 0.0115, 0.5108, 0.7437]], "relaxed_in": "r²SCAN+rVV10", "starting_structure": "a calculated one from the Alexandria database"}, "ground_state": {"method": "r²SCAN+rVV10", "program": "dft", "energy_above_hull_meV_per_atom": 15, "magnetic_order": "none"}, "notes_on_the_results": {"notes": ["By Löwdin's projections, I1's p orbital along the axis of Vzz holds 1.76 electrons, and the two across it 1.95 each on average; I2's p orbital along the axis of Vzz holds 1.76 electrons, and the two across it 1.94 each on average; I3's p orbital along the axis of Vzz holds 1.78 electrons, and the two across it 1.93 each on average. These counts move charge from anions to cations, so they compare only between sites with like neighbours, and to about 0.03 electron. In our tests an imbalance of under 0.2 electron followed the gradient poorly.", "Where the asymmetry is near 1, Vzz's sign and axis say little."]}, "run_times": {"this_property": ["r²SCAN+rVV10 single point with electric field gradients (14 atoms, 72 k-points): 21 s on 16 vCPUs (Intel Xeon).", "r²SCAN+rVV10 single point (14 atoms, 72 k-points): 25 s on 16 vCPUs (Intel Xeon).", "Together these used 12 vCPU-minutes."]}}